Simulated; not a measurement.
{"step": "CH2OH* → CHOH* + H*", "face": "CoSi₂(111)", "about": "Part of a network of reactions for the thermal atomic layer deposition of CoSi2 on itself. The slab was cut from the crystal at rev-vdW-DF2's lattice (a = 5.349 Å), and is 10.7 Å thick, with its lowest 50% of atoms held and Si outermost. In rev-vdW-DF2 it had the lowest surface energy of 18 endings of 9 low-index faces that aren't polar, each in its smallest cell, at chemical potentials midway between those of the film's equilibria with its two neighbouring solids. In rev-vdW-DF2's tests of this slab with Cl, CO and an adatom, a finer k-mesh than the energies' moved an energy of adsorption by up to 0.02 eV (1.6%), a wider cell (where the site was the same) by 0.01 eV (1.2%), and more held layers by 0.09 eV (7.5%), where the percentages are of those energies' mean size.", "method": "Plane-wave PAW DFT in our DFT code. rev-vdW-DF2 made the structures and vibrations, from starts that learned potentials proposed, and r²SCAN+rVV10, optB88-vdW and RPBE are single points on those structures. optB88-vdW is close kin to rev-vdW-DF2, so their agreement shows little, and RPBE has no dispersion, so it binds large fragments too weakly. A star marks what is adsorbed. Each fragment is alone in its cell on a clean face, where a film that grows is crowded and rough. Energies are electronic, with no zero-point energy unless they say so. The slab is Co36Si72, with its lowest 54 atoms held, in a cell of 1.12 nm² by 27.5 Å, with a dipole correction. Its k-mesh is 2×2 shifted for structures and 3×3 shifted for energies, which are extrapolated from a Gaussian smearing of 0.2 eV. Each energy had a search for lower electronic states. rev-vdW-DF2's also tested for a magnet, and the other methods have spin only where it found one. Wavenumbers are with the slab held still, so by the reduced mass the stretch of a bond to one of its atoms is too low, by up to about half where that atom is much the lighter. Reactants and products are each at their lowest found, and apart, from runs that aren't among those timed here. Atoms count as bonded within 1.22 times the sum of their covalent radii plus 0.1 Å, and hollows of different stacking aren't told apart.", "search": "The learned potential PET-MAD began 18 scans and 40 guesses with the bonds half made, and refined the lowest, which it also tried at 24 other places. Another learned potential climbed from 32 copies of the lowest tops. DFT tried 2 of the lowest paths, and a lower one may exist. Moves between sites and conformers are taken to be faster than the step. One calculator jumped between all these structures, which is the likely cause of any warning on its trajectory's energy.", "known_errors": ["Against 15 barriers of small molecules on Ru, Rh, Ir and NiAl, derived from measurements (three are those of functionals that match molecular beams, one of them RPBE), the mean absolute error was 0.41 eV (46% of the mean size) in rev-vdW-DF2, 0.50 (55%) in r²SCAN+rVV10, 0.35 (39%) in optB88-vdW and 0.16 (18%) in RPBE. On average rev-vdW-DF2 put the 7 from the gas 0.56 eV (77%) too low, the 5 splittings on the surface 0.29 eV (31%) too low and the 3 recombinations 0.28 eV (22%) too high. In rev-vdW-DF2, 29 differences between them of over 0.2 eV (0.87 on average) were 58% off, and 86% had the right sign. So rev-vdW-DF2 missed our pass mark (0.2 eV and 25%, with differences under 50% off and 85% right in sign). RPBE met it. Trends between faces are barely tested. No measured case had a halogen, a precursor or a large ligand, or was on Mo or a silicide.", "A random 162 steps were searched again on PET-MAD alone, about three times as hard and from another seed. In rev-vdW-DF2 its top was over 0.1 eV lower (about 14% of a typical barrier) in 24, and that much higher in 11. Only 10 of the lower ones were converged saddles that lead to the products, and those were at most 0.5 eV lower.", "As a test of the program alone, VASP made r²SCAN+rVV10 single points on the same structures for 1099 steps of smaller fragments without spin. Its barriers differed from our DFT code's by a mean 0.004 eV (0.6% of their mean size), and by at most 0.03."], "outcome": "The top is a saddle that was converged on DFT's forces, with a negative curvature along its mode. DFT relaxations from its two sides gave the structures before and after it. Those could stop at 0.05 eV/Å, so either may be a shelf and no true minimum.", "top_above_the_reactants_eV": {"rev-vdW-DF2": 0.44, "r²SCAN+rVV10": 0.33, "optB88-vdW": 0.55, "RPBE": 0.55, "range": "0.22 eV, 47% of their mean size (0.22 eV without RPBE)"}, "reaction_energy_eV": {"rev-vdW-DF2": 0.07, "r²SCAN+rVV10": -0.07, "optB88-vdW": 0.17, "RPBE": 0.17, "range": "0.24 eV, 200% of their mean size (0.24 eV without RPBE)", "signs": "differ"}, "rates": {"about": "By transition-state theory, at kT/h over the highest in free energy of the top and the two sides, with no tunnelling, diffusion or count of equivalent paths. Where two fragments meet, a constant is per site, and is to be multiplied by both coverages. The adsorbate's atoms vibrate harmonically on a rigid slab, with imaginary modes and those under 50 cm⁻¹ raised to that, which understates the entropy of what is loosely bound.", "°C": [200, 300, 400], "forward": {"rev-vdW-DF2_zero_point_change_to_the_top_eV": -0.14, "rev-vdW-DF2_prefactor_over_the_top_at_300_°C_per_s": "1.8e+12", "log10_rate_constant_per_s": {"rev-vdW-DF2": [9.1, 9.7, 10.1], "r²SCAN+rVV10": [10.2, 10.6, 10.9], "optB88-vdW": [7.9, 8.7, 9.2], "RPBE": [7.8, 8.7, 9.2], "range": [2.4, 1.9, 1.7], "range_without_RPBE": [2.3, 1.9, 1.7]}}, "backward": {"rev-vdW-DF2_zero_point_change_to_the_top_eV": -0.02, "rev-vdW-DF2_prefactor_over_the_top_at_300_°C_per_s": "5.9e+12", "log10_rate_constant_per_s": {"rev-vdW-DF2": [9.0, 9.7, 10.2], "r²SCAN+rVV10": [8.7, 9.4, 10.0], "optB88-vdW": [8.9, 9.6, 10.1], "RPBE": [8.9, 9.6, 10.1], "range": [0.3, 0.3, 0.2], "range_without_RPBE": [0.3, 0.3, 0.2]}}}, "in_rev-vdW-DF2": {"apart": {"CH2OH*": "C to 1 Si", "CHOH*": "C to 1 Co and 1 Si", "H*": "H to 1 Co and 1 Si"}, "along_the_path": {"before": {"eV_against_the_top_on_the_structures_mesh": -0.18, "parting_C1–H3_Å": 1.19, "bonded": "C to 1 Co and 1 Si; H to 1 Co"}, "top": {"eV_against_the_top_on_the_structures_mesh": 0.0, "parting_C1–H3_Å": 1.63, "bonded": "C to 1 Co and 1 Si; H to 1 Co"}, "after": {"eV_against_the_top_on_the_structures_mesh": -0.09, "parting_C1–H3_Å": 2.16, "bonded": "C to 1 Co and 1 Si; H to 1 Co and 1 Si"}}, "at_the_top": {"bonds_to_the_slab_Å": {"C1–Si(s)": [1.88], "C1–Co(s)": [2.25], "H3–Co(s)": [1.55]}, "own_bonds_Å": {"C1–H2": 1.1, "C1–O4": 1.37, "O4–H5": 0.98}, "bader_charge_e": -0.71, "bader_charges_e": {"C1": -0.14, "H2": 0.07, "H3": -0.12, "O4": -1.06, "H5": 0.54}, "work_function_eV": {"clean": 5.15, "with_it": 5.05}, "d_band_centre_of_the_bonded_atoms_when_clean_eV": -1.26, "largest_move_of_a_slab_atom_Å": 0.23, "wavenumbers_cm-1": "722i 95 126 268 337 452 550 582 996 1107 1197 1354 1755 2999 3436", "structure_Å": "C1 0.00 0.00 1.49; H2 0.41 0.84 2.07; H3 -1.11 1.09 1.01; O4 -0.66 -0.86 2.32; H5 -0.80 -1.72 1.85; Co(s) -0.99 0.59 -0.45; Si(s) 1.03 -0.57 0.03"}}, "run_times": ["a search for a fragment's poses with the learned potential PET-MAD (113 atoms): 272 s on 16 vCPUs (AMD EPYC).", "a search for a step's saddles with the learned potential PET-MAD (113 atoms): 1,187 s on 16 vCPUs (AMD EPYC).", "rev-vdW-DF2 search for a saddle and its ends in our DFT code, with the learned potential PET-MAD choosing the steps (113 atoms): 674 s on 16 vCPUs (AMD EPYC).", "rev-vdW-DF2 relaxation of a slab in our DFT code (108 atoms): 32 s on 16 vCPUs (AMD EPYC).", "rev-vdW-DF2 single point on a slab in our DFT code, with a search for lower electronic states, 3 runs (108 to 113 atoms): 19 to 370 s each on 16 vCPUs (AMD EPYC).", "r²SCAN+rVV10 single point on a slab in our DFT code, with a search for lower electronic states, 2 runs (108 to 113 atoms): 115 to 211 s each on 16 vCPUs (AMD EPYC).", "optB88-vdW single point on a slab in our DFT code, with a search for lower electronic states, 2 runs (108 to 113 atoms): 45 to 94 s each on 16 vCPUs (AMD EPYC).", "RPBE single point on a slab in our DFT code, with a search for lower electronic states, 2 runs (108 to 113 atoms): 34 to 48 s each on 16 vCPUs (AMD EPYC).", "searches for saddles and their ends with a learned potential, and not DFT (113 atoms): 18 s on one shared H100.", "rev-vdW-DF2 force constants of an adsorbate by finite differences in our DFT code (113 atoms): 633 s on 16 vCPUs (AMD EPYC)."]}